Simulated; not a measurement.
{"material": "amorphous Al₁O₁.₂₉N₀.₁₄ on InGaAs₂", "family": "amorphous insulators on silicon, germanium and other cubic channels", "design": {"channel": "InGaAs2", "host": "Al", "guest": "Al", "share": 0.3, "nitrogen": 0.1}, "what": "one periodic stack of amorphous Al₁O₁.₂₉N₀.₁₄ and InGaAs₂(001), with two interfaces", "formula": "Al71Ga24In24As40N11O102", "method": "A stack is periodic, with two abrupt interfaces on InGaAs₂(001), and has no native oxide, interlayer, hydrogen or fixed charge. Both of the channel's faces end in Ga and In. The insulator has just enough extra anions to take the electrons of the faces' cut bonds. The channel is an unstrained, ordered cell of eight atoms, and not a random alloy. The insulator was melted and quenched between the faces by the learned potential PET-MAD, with every mass set to 25 u, under restraints that keep the channel whole, its back bonds free of anions, the anions apart and the film unpolarised. Then r²SCAN relaxed it for up to about eight steps at one k-point, with the channel's inner planes held, and lined up the two sides by the potentials at their atoms. The insulator's edges are medians over 6 cells of the glass alone, which PET-MAD quenched and r²SCAN relaxed. They are from PBE0 with 1/ε∞ of exact exchange, in one snapshot of PET-MAD's zero-point and 300 K vibrations. The channel's edges are HSE06's at r²SCAN's lattice, with the valence edge raised as spin–orbit coupling raises r²SCAN's. The code is our DFT code, but for the channel's lattice and spin–orbit shift and the glass's ε∞, which are VASP's.", "check_against_measurements": {"summary": "This method failed its check, against internal photoemission from one group on 12 channels and photoemission from seven groups on silicon. Between channels, a change in the insulator's conduction edge over the channel's valence edge was 0.68 eV off (root mean square), where 0.5 was allowed and predicting no change gives 0.70. A change of insulator was 0.69 eV off for electrons, against 0.64, and 0.87 for holes, against 0.92. Without silica, both were about twice as far off as predicting no change. Against internal photoemission, the conduction edges of insulators other than silica lay 0.5 eV too low on silicon, on average, and 0.5 eV too high on germanium. Barriers for holes were 0.7 eV too high on average, and Al₂O₃'s and HfO₂'s on silicon 0.9 to 2.3 eV too high. Nine of the alloy channels weren't compared, SiGe among them. The channel's gap, which the barrier for electrons subtracts, is unchecked, as are the density, the permittivity and the bonds.", "properties": {}}, "caveats": ["The potential feels no long-range field, and it sets where the ions near the interface end up, and so the interface's dipole. Melting eight pairs again in r²SCAN moved their mean barriers by up to 0.7 eV, and the standard errors leave that out.", "A stack has a gap if r²SCAN gives it over 0.3 eV at its one k-point. The others are averaged in, and the mean is unsound if they are the majority.", "By our own rule, a cell is partly crystallised if its cations' strongest Bragg peak is over half a perfect crystal's. Glassy ones have 0.15 to 0.4 of it, and some lie between.", "The hybrid's gaps of these glasses can miss those of real films by about 2 eV either way. Silica's is 9.9 eV against a measured 8.9 (Afanas'ev and Stesmans, 2000)."], "against_photoemission": "This very pair wasn't compared. In the check's Al₂O₃ on InGaAs₂, the insulator's conduction edge over the channel's valence edge is 0.27 eV below one group's measured value, and the barrier for holes is 1.33 eV above what follows from that group's gap of the insulator. Nitrogen moves the valence edge, and this design may miss by another amount.", "this_stack": {"electron_barrier_ev": 3.014, "hole_barrier_ev": 2.944, "r2scan_gap_at_one_k_point_ev": 1.328}, "mean_of_all_stacks": {"electron_barrier_ev": 2.822, "hole_barrier_ev": 3.137, "percent_with_a_gap": 100.0}, "partly_crystallised": false, "strongest_bragg_peak_of_the_cations": 0.187, "mean_atom_of_the_channel_faces": {"bonds_to_insulator_anions": 2.125, "bonds_to_insulator_cations": 0.438, "bonds_along_the_face": 0.0, "share_with_under_four_bonds": 0.062}, "largest_force_left_ev_angstrom": 0.096, "quench_ps": 13.8, "structure_from_learned_potential": {"lattice_angstrom": [[11.782, 0.0, 0.0], [0.0, 11.782, 0.0], [0.0, 0.0, 32.635]], "sites_fractional": [["Ga", 0.0145, 0.9954, 0.4425], ["In", 0.2244, 0.2136, 0.4461], ["Ga", 0.9992, 0.5091, 0.4315], ["In", 0.2274, 0.7027, 0.4575], ["Ga", 0.5372, 0.0568, 0.4534], ["In", 0.8102, 0.2929, 0.4542], ["Ga", 0.5605, 0.5439, 0.4647], ["In", 0.7879, 0.7976, 0.4482], ["As", 0.1203, 0.3675, 0.3969], ["As", 0.3942, 0.1334, 0.4049], ["As", 0.1321, 0.8603, 0.4064], ["As", 0.3963, 0.6184, 0.4127], ["As", 0.6314, 0.3852, 0.4126], ["As", 0.8932, 0.1323, 0.4064], ["As", 0.6209, 0.8954, 0.4098], ["As", 0.8815, 0.6472, 0.3997], ["Ga", 0.0003, 0.2501, 0.357], ["In", 0.2577, 0.0015, 0.3612], ["Ga", 0.0093, 0.7578, 0.3577], ["In", 0.2608, 0.5063, 0.3612], ["Ga", 0.5082, 0.2646, 0.3624], ["In", 0.7539, 0.0073, 0.3607], ["Ga", 0.4994, 0.754, 0.3646], ["In", 0.7477, 0.5017, 0.3604], ["As", 0.1151, 0.125, 0.3159], ["As", 0.385, 0.375, 0.3159], ["As", 0.1151, 0.625, 0.3159], ["As", 0.385, 0.875, 0.3159], ["As", 0.6151, 0.125, 0.3159], ["As", 0.885, 0.375, 0.3159], ["As", 0.6151, 0.625, 0.3159], ["As", 0.885, 0.875, 0.3159], ["Ga", 0.0, 0.0, 0.2708], ["In", 0.25, 0.25, 0.2708], ["Ga", 0.0, 0.5, 0.2708], ["In", 0.25, 0.75, 0.2708], ["Ga", 0.5, 0.0, 0.2708], ["In", 0.75, 0.25, 0.2708], ["Ga", 0.5, 0.5, 0.2708], ["In", 0.75, 0.75, 0.2708], ["As", 0.1151, 0.375, 0.2256], ["As", 0.385, 0.125, 0.2256], ["As", 0.1151, 0.875, 0.2256], ["As", 0.385, 0.625, 0.2256], ["As", 0.6151, 0.375, 0.2256], ["As", 0.885, 0.125, 0.2256], ["As", 0.6151, 0.875, 0.2256], ["As", 0.885, 0.625, 0.2256], ["Ga", 0.0, 0.25, 0.1805], ["In", 0.25, 0.0, 0.1805], ["Ga", 0.0, 0.75, 0.1805], ["In", 0.25, 0.5, 0.1805], ["Ga", 0.5, 0.25, 0.1805], ["In", 0.75, 0.0, 0.1805], ["Ga", 0.5, 0.75, 0.1805], ["In", 0.75, 0.5, 0.1805], ["As", 0.1151, 0.125, 0.1354], ["As", 0.385, 0.375, 0.1354], ["As", 0.1151, 0.625, 0.1354], ["As", 0.385, 0.875, 0.1354], ["As", 0.6151, 0.125, 0.1354], ["As", 0.885, 0.375, 0.1354], ["As", 0.6151, 0.625, 0.1354], ["As", 0.885, 0.875, 0.1354], ["Ga", 0.994, 0.0053, 0.0914], ["In", 0.2485, 0.2491, 0.0891], ["Ga", 0.0008, 0.5057, 0.0884], ["In", 0.2456, 0.7487, 0.0877], ["Ga", 0.4907, 0.0078, 0.0907], ["In", 0.7417, 0.2571, 0.0907], ["Ga", 0.4967, 0.5071, 0.0888], ["In", 0.745, 0.7555, 0.088], ["As", 0.1111, 0.3692, 0.0404], ["As", 0.3839, 0.1317, 0.0415], ["As", 0.0992, 0.8788, 0.0466], ["As", 0.3802, 0.6204, 0.0369], ["As", 0.6076, 0.3809, 0.0429], ["As", 0.8718, 0.1292, 0.0465], ["As", 0.6004, 0.8843, 0.047], ["As", 0.8893, 0.6348, 0.0429], ["Ga", 0.9778, 0.2455, 0.9979], ["In", 0.2533, 0.9808, 0.0047], ["Ga", 0.9531, 0.8019, 0.9969], ["In", 0.2886, 0.4371, 0.9981], ["Ga", 0.4995, 0.2638, 0.9915], ["In", 0.7115, 0.0346, 0.002], ["Ga", 0.4902, 0.7686, 0.9961], ["In", 0.7746, 0.4807, 0.0053], ["O", 0.4154, 0.8618, 0.8896], ["Al", 0.2218, 0.0339, 0.707], ["O", 0.9415, 0.0316, 0.7217], ["O", 0.5522, 0.0292, 0.6321], ["O", 0.0297, 0.2301, 0.7557], ["N", 0.8857, 0.5574, 0.5525], ["Al", 0.5744, 0.3001, 0.6163], ["O", 0.7666, 0.1145, 0.5624], ["O", 0.7363, 0.6826, 0.7908], ["N", 0.6561, 0.4756, 0.762], ["Al", 0.051, 0.2398, 0.5929], ["O", 0.0536, 0.9917, 0.8879], ["Al", 0.584, 0.5676, 0.7253], ["Al", 0.9839, 0.4745, 0.5795], ["Al", 0.8992, 0.1396, 0.7673], ["Al", 0.8044, 0.7114, 0.6913], ["O", 0.9836, 0.051, 0.799], ["O", 0.1377, 0.9118, 0.7209], ["Al", 0.0228, 0.574, 0.7356], ["Al", 0.7875, 0.7453, 0.8652], ["O", 0.3962, 0.8803, 0.9751], ["N", 0.2908, 0.3479, 0.6983], ["Al", 0.4083, 0.4774, 0.9134], ["Al", 0.1136, 0.8691, 0.9182], ["O", 0.148, 0.7838, 0.5948], ["Al", 0.5962, 0.3101, 0.5101], ["Al", 0.5317, 0.925, 0.5909], ["O", 0.6572, 0.8727, 0.7514], ["Al", 0.6553, 0.7022, 0.6296], ["Al", 0.5231, 0.1578, 0.8427], ["Al", 0.5592, 0.3745, 0.7883], ["Al", 0.6625, 0.9404, 0.6585], ["O", 0.8929, 0.8576, 0.7605], ["Al", 0.1021, 0.2269, 0.8031], ["Al", 0.2755, 0.3771, 0.7542], ["Al", 0.3405, 0.2438, 0.9068], ["O", 0.8375, 0.4739, 0.8109], ["O", 0.5105, 0.4369, 0.6044], ["O", 0.921, 0.4384, 0.7342], ["O", 0.9307, 0.3298, 0.5843], ["O", 0.577, 0.2593, 0.5626], ["O", 0.7369, 0.3597, 0.5096], ["Al", 0.1864, 0.273, 0.6688], ["Al", 0.2628, 0.8426, 0.5653], ["O", 0.1884, 0.216, 0.9053], ["O", 0.082, 0.3784, 0.6799], ["O", 0.3149, 0.3847, 0.5626], ["O", 0.5683, 0.4805, 0.9141], ["Al", 0.1865, 0.7648, 0.7113], ["Al", 0.9876, 0.3195, 0.7144], ["Al", 0.6448, 0.3739, 0.8844], ["O", 0.5689, 0.035, 0.8696], ["O", 0.5111, 0.6589, 0.6288], ["Al", 0.7035, 0.5459, 0.8158], ["Al", 0.6454, 0.1569, 0.7535], ["Al", 0.7956, 0.3961, 0.7621], ["O", 0.8112, 0.8681, 0.9899], ["O", 0.347, 0.0149, 0.6747], ["Al", 0.8158, 0.4902, 0.5103], ["O", 0.7764, 0.8594, 0.6852], ["Al", 0.4447, 0.3491, 0.7002], ["O", 0.5375, 0.7018, 0.4822], ["O", 0.1863, 0.7867, 0.884], ["O", 0.5928, 0.2338, 0.8876], ["O", 0.404, 0.6028, 0.5565], ["Al", 0.8959, 0.7191, 0.7846], ["O", 0.6855, 0.8508, 0.8491], ["O", 0.4194, 0.1026, 0.9256], ["O", 0.1063, 0.4261, 0.551], ["O", 0.9058, 0.8003, 0.5755], ["Al", 0.0229, 0.8756, 0.5986], ["Al", 0.3834, 0.0457, 0.5252], ["O", 0.1089, 0.8775, 0.8026], ["O", 0.3744, 0.6189, 0.9083], ["Al", 0.8843, 0.4176, 0.9273], ["N", 0.3952, 0.3455, 0.9546], ["O", 0.8053, 0.6676, 0.6383], ["O", 0.4344, 0.9539, 0.4847], ["Al", 0.6727, 0.6113, 0.9201], ["O", 0.8895, 0.6554, 0.7293], ["Al", 0.1714, 0.6605, 0.6373], ["O", 0.2712, 0.7777, 0.6671], ["O", 0.5269, 0.0903, 0.7265], ["Al", 0.5783, 0.1011, 0.9214], ["O", 0.4332, 0.3723, 0.7577], ["Al", 0.1241, 0.0498, 0.5287], ["O", 0.3319, 0.1779, 0.5117], ["Al", 0.1938, 0.4898, 0.6901], ["O", 0.9075, 0.7508, 0.8371], ["O", 0.2849, 0.3992, 0.8903], ["Al", 0.381, 0.8723, 0.656], ["Al", 0.6524, 0.7084, 0.5237], ["O", 0.1683, 0.4811, 0.7462], ["Al", 0.834, 0.6682, 0.5843], ["N", 0.2133, 0.9816, 0.9412], ["O", 0.0195, 0.9569, 0.5488], ["O", 0.6834, 0.6618, 0.5746], ["O", 0.0254, 0.7964, 0.9499], ["Al", 0.8929, 0.8787, 0.5284], ["Al", 0.7556, 0.2101, 0.6799], ["O", 0.0443, 0.6605, 0.7812], ["O", 0.4216, 0.8736, 0.7469], ["O", 0.7745, 0.7435, 0.9177], ["O", 0.1748, 0.107, 0.8269], ["Al", 0.7952, 0.9468, 0.7309], ["Al", 0.021, 0.9363, 0.7588], ["O", 0.6534, 0.8512, 0.6138], ["O", 0.1916, 0.3404, 0.4881], ["O", 0.9572, 0.1437, 0.6166], ["Al", 0.3652, 0.9582, 0.9291], ["O", 0.905, 0.2201, 0.6867], ["O", 0.1183, 0.0756, 0.4752], ["Al", 0.2065, 0.45, 0.5973], ["O", 0.2395, 0.2823, 0.7925], ["Al", 0.0792, 0.9925, 0.8356], ["Al", 0.4411, 0.4624, 0.5557], ["Al", 0.1649, 0.7354, 0.8024], ["Al", 0.4815, 0.1026, 0.6722], ["O", 0.4961, 0.6739, 0.7489], ["O", 0.7624, 0.0696, 0.7635], ["O", 0.7066, 0.5862, 0.4911], ["Al", 0.4401, 0.5305, 0.6411], ["O", 0.7, 0.6154, 0.8651], ["O", 0.0247, 0.424, 0.912], ["N", 0.9333, 0.4259, 0.4759], ["O", 0.4354, 0.0641, 0.807], ["N", 0.6083, 0.1625, 0.4879], ["Al", 0.6297, 0.1242, 0.5432], ["O", 0.8428, 0.2681, 0.7938], ["Al", 0.8316, 0.2123, 0.5952], ["N", 0.3891, 0.8512, 0.5995], ["O", 0.113, 0.5709, 0.4706], ["Al", 0.31, 0.1529, 0.8104], ["O", 0.6029, 0.7196, 0.9583], ["O", 0.5858, 0.2257, 0.797], ["Al", 0.7112, 0.8334, 0.9519], ["O", 0.5069, 0.8068, 0.8148], ["O", 0.8773, 0.3513, 0.9762], ["O", 0.3857, 0.2174, 0.8539], ["O", 0.9203, 0.9064, 0.4754], ["N", 0.5017, 0.2509, 0.6624], ["O", 0.6112, 0.1712, 0.9698], ["Al", 0.6528, 0.8026, 0.799], ["N", 0.1124, 0.635, 0.6909], ["O", 0.3057, 0.7089, 0.8259], ["Al", 0.2424, 0.2803, 0.534], ["O", 0.1714, 0.3027, 0.6157], ["Al", 0.9851, 0.0767, 0.6686], ["O", 0.0842, 0.5486, 0.61], ["O", 0.6513, 0.9702, 0.9423], ["Al", 0.135, 0.3536, 0.8883], ["Al", 0.5468, 0.802, 0.7242], ["O", 0.253, 0.9845, 0.5456], ["O", 0.7802, 0.5223, 0.9422], ["O", 0.4995, 0.4887, 0.6888], ["Al", 0.3915, 0.7515, 0.7816], ["O", 0.3008, 0.7798, 0.5147], ["O", 0.6034, 0.4287, 0.8359], ["O", 0.7605, 0.8111, 0.5124], ["O", 0.5088, 0.4342, 0.5071], ["O", 0.0208, 0.1509, 0.9584], ["O", 0.1344, 0.1334, 0.6792], ["O", 0.7092, 0.2729, 0.7259], ["O", 0.5355, 0.8038, 0.5464], ["O", 0.804, 0.3599, 0.8838], ["O", 0.2535, 0.7328, 0.7569], ["Al", 0.0841, 0.4413, 0.4983], ["Al", 0.3223, 0.7327, 0.88], ["Al", 0.1151, 0.0951, 0.9244], ["O", 0.6537, 0.6734, 0.6933], ["O", 0.0124, 0.9452, 0.6436], ["Al", 0.4455, 0.8089, 0.5011], ["Al", 0.889, 0.3531, 0.8372], ["O", 0.7251, 0.2662, 0.6295], ["O", 0.1254, 0.1864, 0.5505], ["O", 0.2895, 0.0854, 0.7512], ["O", 0.0399, 0.3136, 0.8421], ["Al", 0.4232, 0.0177, 0.7567], ["N", 0.283, 0.5356, 0.6383], ["Al", 0.4551, 0.7153, 0.5832], ["O", 0.5247, 0.8625, 0.6767], ["O", 0.5122, 0.0342, 0.5541], ["O", 0.7271, 0.0628, 0.6818], ["Al", 0.5381, 0.8926, 0.8591]]}, "structure_after_r2scan": {"lattice_angstrom": [[11.782, 0.0, 0.0], [0.0, 11.782, 0.0], [0.0, 0.0, 32.635]], "sites_fractional": [["Ga", 0.0178, 0.9875, 0.4443], ["In", 0.2245, 0.2046, 0.4474], ["Ga", 0.0028, 0.5045, 0.4341], ["In", 0.2317, 0.6948, 0.4597], ["Ga", 0.5397, 0.0466, 0.4551], ["In", 0.817, 0.2852, 0.4557], ["Ga", 0.569, 0.5302, 0.4678], ["In", 0.7894, 0.7966, 0.4498], ["As", 0.1228, 0.3632, 0.3982], ["As", 0.397, 0.129, 0.4066], ["As", 0.1344, 0.8532, 0.4074], ["As", 0.3991, 0.614, 0.4131], ["As", 0.6364, 0.3788, 0.4137], ["As", 0.8978, 0.1263, 0.4073], ["As", 0.622, 0.8894, 0.4102], ["As", 0.8848, 0.6437, 0.4024], ["Ga", 0.0, 0.2489, 0.3576], ["In", 0.2573, 0.9995, 0.3624], ["Ga", 0.0079, 0.7558, 0.3584], ["In", 0.2605, 0.506, 0.3618], ["Ga", 0.508, 0.2622, 0.363], ["In", 0.7533, 0.0056, 0.3614], ["Ga", 0.4982, 0.7508, 0.3646], ["In", 0.7491, 0.5023, 0.3615], ["As", 0.1151, 0.125, 0.3159], ["As", 0.385, 0.375, 0.3159], ["As", 0.1151, 0.625, 0.3159], ["As", 0.385, 0.875, 0.3159], ["As", 0.6151, 0.125, 0.3159], ["As", 0.885, 0.375, 0.3159], ["As", 0.6151, 0.625, 0.3159], ["As", 0.885, 0.875, 0.3159], ["Ga", 0.0, 0.0, 0.2708], ["In", 0.25, 0.25, 0.2708], ["Ga", 0.0, 0.5, 0.2708], ["In", 0.25, 0.75, 0.2708], ["Ga", 0.5, 0.0, 0.2708], ["In", 0.75, 0.25, 0.2708], ["Ga", 0.5, 0.5, 0.2708], ["In", 0.75, 0.75, 0.2708], ["As", 0.1151, 0.375, 0.2256], ["As", 0.385, 0.125, 0.2256], ["As", 0.1151, 0.875, 0.2256], ["As", 0.385, 0.625, 0.2256], ["As", 0.6151, 0.375, 0.2256], ["As", 0.885, 0.125, 0.2256], ["As", 0.6151, 0.875, 0.2256], ["As", 0.885, 0.625, 0.2256], ["Ga", 0.0, 0.25, 0.1805], ["In", 0.25, 0.0, 0.1805], ["Ga", 0.0, 0.75, 0.1805], ["In", 0.25, 0.5, 0.1805], ["Ga", 0.5, 0.25, 0.1805], ["In", 0.75, 0.0, 0.1805], ["Ga", 0.5, 0.75, 0.1805], ["In", 0.75, 0.5, 0.1805], ["As", 0.1151, 0.125, 0.1354], ["As", 0.385, 0.375, 0.1354], ["As", 0.1151, 0.625, 0.1354], ["As", 0.385, 0.875, 0.1354], ["As", 0.6151, 0.125, 0.1354], ["As", 0.885, 0.375, 0.1354], ["As", 0.6151, 0.625, 0.1354], ["As", 0.885, 0.875, 0.1354], ["Ga", 0.9966, 0.0022, 0.0919], ["In", 0.25, 0.2475, 0.089], ["Ga", 0.0035, 0.5016, 0.0888], ["In", 0.2499, 0.7437, 0.0878], ["Ga", 0.4924, 0.0049, 0.0907], ["In", 0.7437, 0.2542, 0.0908], ["Ga", 0.4985, 0.5033, 0.0889], ["In", 0.7487, 0.7506, 0.0886], ["As", 0.1106, 0.3647, 0.0408], ["As", 0.383, 0.1246, 0.042], ["As", 0.098, 0.8699, 0.0484], ["As", 0.3801, 0.6117, 0.038], ["As", 0.6059, 0.3727, 0.0434], ["As", 0.8707, 0.1189, 0.0482], ["As", 0.6002, 0.8749, 0.0488], ["As", 0.8893, 0.6256, 0.0437], ["Ga", 0.9808, 0.2328, 0.0006], ["In", 0.2516, 0.9716, 0.0063], ["Ga", 0.9522, 0.7909, 0.9986], ["In", 0.2886, 0.4275, 0.9979], ["Ga", 0.4996, 0.2497, 0.9925], ["In", 0.7125, 0.0221, 0.0034], ["Ga", 0.4913, 0.7564, 0.998], ["In", 0.7766, 0.4664, 0.0068], ["O", 0.4192, 0.8443, 0.8934], ["Al", 0.2242, 0.0186, 0.7092], ["O", 0.9444, 0.0155, 0.7241], ["O", 0.5517, 0.0129, 0.6345], ["O", 0.0341, 0.2163, 0.7577], ["N", 0.891, 0.5427, 0.5561], ["Al", 0.5795, 0.2855, 0.6183], ["O", 0.7711, 0.0996, 0.5649], ["O", 0.7402, 0.6682, 0.7948], ["N", 0.6609, 0.4615, 0.7648], ["Al", 0.0559, 0.2242, 0.5955], ["O", 0.0549, 0.9785, 0.8905], ["Al", 0.5861, 0.552, 0.7282], ["Al", 0.9904, 0.4595, 0.582], ["Al", 0.9031, 0.1259, 0.7679], ["Al", 0.8053, 0.6975, 0.6943], ["O", 0.9866, 0.0382, 0.801], ["O", 0.1405, 0.8965, 0.7235], ["Al", 0.0255, 0.5618, 0.7375], ["Al", 0.7904, 0.7276, 0.8681], ["O", 0.3976, 0.8699, 0.9788], ["N", 0.2957, 0.3315, 0.7008], ["Al", 0.4115, 0.4602, 0.9149], ["Al", 0.1157, 0.8558, 0.9203], ["O", 0.153, 0.7704, 0.597], ["Al", 0.6028, 0.2956, 0.5123], ["Al", 0.5351, 0.911, 0.5926], ["O", 0.6602, 0.8574, 0.7553], ["Al", 0.6595, 0.6905, 0.6307], ["Al", 0.5251, 0.1415, 0.8447], ["Al", 0.5641, 0.3585, 0.7902], ["Al", 0.6643, 0.9269, 0.6609], ["O", 0.8963, 0.8433, 0.7645], ["Al", 0.106, 0.2127, 0.8051], ["Al", 0.2814, 0.3618, 0.7564], ["Al", 0.3416, 0.2287, 0.9086], ["O", 0.8408, 0.4588, 0.8138], ["O", 0.5163, 0.4224, 0.6065], ["O", 0.9256, 0.4256, 0.7369], ["O", 0.9367, 0.3147, 0.586], ["O", 0.5826, 0.2443, 0.5647], ["O", 0.7437, 0.3452, 0.5116], ["Al", 0.1902, 0.258, 0.6715], ["Al", 0.2675, 0.8286, 0.5674], ["O", 0.1897, 0.2023, 0.9083], ["O", 0.0867, 0.3639, 0.6829], ["O", 0.3203, 0.369, 0.5652], ["O", 0.5709, 0.4635, 0.9165], ["Al", 0.1905, 0.75, 0.7135], ["Al", 0.9909, 0.3059, 0.7167], ["Al", 0.6475, 0.3574, 0.8863], ["O", 0.5688, 0.0187, 0.8721], ["O", 0.5167, 0.6444, 0.6306], ["Al", 0.7064, 0.5302, 0.8183], ["Al", 0.6475, 0.1421, 0.7554], ["Al", 0.7997, 0.3829, 0.7643], ["O", 0.8111, 0.8573, 0.992], ["O", 0.3501, 0.9995, 0.6774], ["Al", 0.8215, 0.477, 0.5134], ["O", 0.7773, 0.8457, 0.6887], ["Al", 0.4497, 0.3339, 0.702], ["O", 0.5446, 0.6885, 0.4836], ["O", 0.1909, 0.7698, 0.8886], ["O", 0.5947, 0.2179, 0.8901], ["O", 0.4099, 0.5871, 0.5586], ["Al", 0.899, 0.7044, 0.788], ["O", 0.6876, 0.8336, 0.853], ["O", 0.4209, 0.0884, 0.9289], ["O", 0.1128, 0.4143, 0.5531], ["O", 0.9106, 0.7869, 0.5773], ["Al", 0.0278, 0.8619, 0.6005], ["Al", 0.388, 0.0318, 0.5264], ["O", 0.1114, 0.8634, 0.8055], ["O", 0.3771, 0.602, 0.9114], ["Al", 0.8861, 0.4004, 0.9291], ["N", 0.3963, 0.3313, 0.9561], ["O", 0.8074, 0.6549, 0.6411], ["O", 0.4398, 0.9396, 0.4863], ["Al", 0.6742, 0.5944, 0.9225], ["O", 0.8916, 0.6423, 0.7321], ["Al", 0.1771, 0.6441, 0.6401], ["O", 0.2767, 0.7621, 0.6699], ["O", 0.5287, 0.0755, 0.7288], ["Al", 0.5792, 0.0863, 0.9233], ["O", 0.4387, 0.3578, 0.7599], ["Al", 0.1295, 0.0369, 0.5305], ["O", 0.3367, 0.1641, 0.5138], ["Al", 0.1996, 0.4748, 0.6929], ["O", 0.9116, 0.7332, 0.8408], ["O", 0.2869, 0.3844, 0.8918], ["Al", 0.3856, 0.8575, 0.6583], ["Al", 0.6585, 0.6956, 0.5256], ["O", 0.1773, 0.4684, 0.7489], ["Al", 0.8395, 0.6549, 0.5869], ["N", 0.2159, 0.9672, 0.9431], ["O", 0.0243, 0.9441, 0.5508], ["O", 0.6895, 0.6499, 0.5766], ["O", 0.0284, 0.7846, 0.9528], ["Al", 0.8973, 0.8679, 0.5307], ["Al", 0.7563, 0.1969, 0.6819], ["O", 0.0472, 0.6453, 0.784], ["O", 0.4266, 0.8578, 0.7501], ["O", 0.7771, 0.7257, 0.9209], ["O", 0.1777, 0.0931, 0.8297], ["Al", 0.7977, 0.9303, 0.7345], ["Al", 0.0243, 0.9221, 0.7612], ["O", 0.6568, 0.8387, 0.616], ["O", 0.1956, 0.3284, 0.4903], ["O", 0.9604, 0.1312, 0.6201], ["Al", 0.3676, 0.9435, 0.9317], ["O", 0.9053, 0.2054, 0.691], ["O", 0.12, 0.0673, 0.4774], ["Al", 0.2124, 0.435, 0.6001], ["O", 0.2436, 0.2675, 0.7947], ["Al", 0.081, 0.9797, 0.8378], ["Al", 0.4463, 0.4465, 0.5579], ["Al", 0.1679, 0.7213, 0.8044], ["Al", 0.4842, 0.0886, 0.6744], ["O", 0.4984, 0.6576, 0.7523], ["O", 0.7655, 0.0557, 0.7654], ["O", 0.7113, 0.5711, 0.495], ["Al", 0.446, 0.5158, 0.6431], ["O", 0.7024, 0.5985, 0.868], ["O", 0.0277, 0.405, 0.9157], ["N", 0.9386, 0.4176, 0.4781], ["O", 0.4379, 0.049, 0.809], ["N", 0.6123, 0.1491, 0.4902], ["Al", 0.6347, 0.109, 0.5452], ["O", 0.8464, 0.2539, 0.7951], ["Al", 0.836, 0.1988, 0.5973], ["N", 0.3936, 0.8361, 0.6016], ["O", 0.1181, 0.5622, 0.4732], ["Al", 0.3128, 0.1375, 0.8123], ["O", 0.6044, 0.7042, 0.9613], ["O", 0.5901, 0.2098, 0.7997], ["Al", 0.7118, 0.8182, 0.9538], ["O", 0.5093, 0.7896, 0.8185], ["O", 0.8778, 0.3351, 0.9785], ["O", 0.3878, 0.2006, 0.8565], ["O", 0.923, 0.9, 0.4777], ["N", 0.5072, 0.2362, 0.6643], ["O", 0.6132, 0.1568, 0.9722], ["Al", 0.6549, 0.787, 0.8025], ["N", 0.1163, 0.6207, 0.6935], ["O", 0.3073, 0.6943, 0.8287], ["Al", 0.2472, 0.2666, 0.5359], ["O", 0.1752, 0.2883, 0.6185], ["Al", 0.9876, 0.0613, 0.671], ["O", 0.0893, 0.5325, 0.6133], ["O", 0.6511, 0.9549, 0.9445], ["Al", 0.1375, 0.3389, 0.8901], ["Al", 0.5518, 0.7849, 0.7268], ["O", 0.2579, 0.9696, 0.5468], ["O", 0.7825, 0.5054, 0.9442], ["O", 0.504, 0.4743, 0.6911], ["Al", 0.3942, 0.7369, 0.7843], ["O", 0.3072, 0.7646, 0.5169], ["O", 0.606, 0.4131, 0.8382], ["O", 0.7655, 0.7998, 0.5143], ["O", 0.5153, 0.4192, 0.5096], ["O", 0.0316, 0.1307, 0.965], ["O", 0.1367, 0.1183, 0.6819], ["O", 0.7087, 0.259, 0.7281], ["O", 0.5402, 0.7892, 0.5481], ["O", 0.8067, 0.3421, 0.8858], ["O", 0.2566, 0.7198, 0.7594], ["Al", 0.0899, 0.4313, 0.5004], ["Al", 0.3253, 0.716, 0.8829], ["Al", 0.118, 0.0809, 0.9268], ["O", 0.6557, 0.6604, 0.6978], ["O", 0.0152, 0.9306, 0.6457], ["Al", 0.4516, 0.7945, 0.5024], ["Al", 0.8917, 0.3368, 0.8389], ["O", 0.7304, 0.2545, 0.6316], ["O", 0.1314, 0.1722, 0.5532], ["O", 0.2909, 0.0689, 0.7538], ["O", 0.0425, 0.2987, 0.8443], ["Al", 0.4253, 0.0021, 0.7587], ["N", 0.2885, 0.5202, 0.6413], ["Al", 0.4597, 0.7004, 0.5849], ["O", 0.5282, 0.8466, 0.6796], ["O", 0.5164, 0.0194, 0.5558], ["O", 0.7284, 0.0501, 0.683], ["Al", 0.5405, 0.8757, 0.8624]]}, "definitions": "The barrier for holes is the channel's valence edge less the insulator's, and that for electrons is the insulator's conduction edge less the channel's. By our own rule, the glass's valence edge passes over one filled level for every 20 anions, which in oxides usually puts it 0.2 to 0.7 eV under the highest, and with nitrogen can put it further. Its conduction edge passes over up to as many empty levels that are spread over fewer than ten atoms.", "run_times": ["r²SCAN and HSE06 on the channel's crystal in our DFT code (8 atoms): 279 s on 16 vCPUs (AMD EPYC).", "melt, quench and vibrations of the glass with PET-MAD, 6 runs (124 atoms): 1,336 to 3,092 s each on 4 vCPUs (AMD EPYC, Intel Xeon).", "r²SCAN relaxation of the glass in our DFT code, 6 runs (124 atoms): 96 to 401 s each on 16 vCPUs (AMD EPYC, Intel Xeon).", "levels of the glass in our DFT code, once with HSE06 and twice with dielectric-dependent PBE0, 6 runs (124 atoms): 102 to 258 s each on 16 vCPUs (AMD EPYC, Intel Xeon).", "melt and quench of the insulator on the channel with PET-MAD, 10 runs (272 atoms): 821 to 1,471 s each on 16 vCPUs (AMD EPYC, Intel Xeon).", "r²SCAN relaxation of the stack in our DFT code, 10 runs (272 atoms): 190 to 401 s each on 16 vCPUs (AMD EPYC)."]}